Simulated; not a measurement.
{"formula": "SrIrTeO6", "space_group": "P312", "property": "orbital make-up of the electronic states", "method": {"name": "r²SCAN, with Löwdin's projections of the states", "program": "our DFT code", "known_error": "In our tests on 61 crystals, our DFT code and VASP agreed within 0.05 eV on a centre and 1 point on a share nine times in ten, but another choice of orbitals often changes a share by 10 to 60% of itself, and typically moves a centre by 0.1 eV, or by 0.3 for an early metal's d and 0.7 for a metal's p."}, "notes": ["Our DFT code projects the states on free atoms' orbitals, made orthogonal by Löwdin's method, and our own script averages over energy, so counts and shares are approximate.", "A shell's centre is the mean energy of the middle 80% of its filled states, over all its element's atoms, and its marks are the means around their 10% and 90% points. Its count includes its share of the bonds, so a formally empty shell has one too.", "What a shell has below the lowest energy that is counted, as in the 2s bands of N, O and F, is left out, so its count can be short.", "Energies are from the valence-band top, and states are counted down to −12 eV, or −17 for Te 5s. A shell may have gaps between its marks, so its centre is a mean and needn't be a level. Weight in a distant band can pull a mark far out, and the centre too.", "The shares of the highest filled and the lowest empty state are means over any states that are degenerate with them. Those within 0.3 eV can differ, since a flatter band nearby can outweigh that state.", "The rest of the states lies in shells that aren't named, such as most elements' outer s, or in no orbital, as between the atoms. Most metals' empty p shells aren't projected on, so their neighbours' counts and shares take in part of that weight.", "The empty d shell of Sr is projected on for the shares, and not for the counts.", "The d shell of Sr is wide enough to take in part of the neighbours' states, so its weight in the filled states can be too high.", "These states are calculated without spin–orbit coupling, which would split Ir 5d and Te 5p, and could mix or swap the make-up of the band edges.", "The remaining notes are on the crystal's structure and ground state.", "The ground state's two gaps alone don't show whether spin–orbit coupling has inverted the bands.", "The magnetic orders were compared without spin–orbit coupling, which is strong on Ir, and can change which is lowest.", "r²SCAN can choose the wrong magnetic order, or give one to a crystal that really has none."], "caution": "The crystal's structure or ground state is in some doubt; see the notes after the results.", "values": {"filled_shells": {"Ir 5d": {"electrons_per_atom": 6.6, "centre_eV": -3.37, "lower_mark_eV": -7.2, "upper_mark_eV": -0.3}, "Te 5s": {"electrons_per_atom": 0.8, "centre_eV": -10.53, "lower_mark_eV": -11.1, "upper_mark_eV": -4.4}, "Te 5p": {"electrons_per_atom": 1.3, "centre_eV": -6.82, "lower_mark_eV": -7.7, "upper_mark_eV": -3.6}, "O 2p": {"electrons_per_atom": 5.0, "centre_eV": -4.15, "lower_mark_eV": -7.1, "upper_mark_eV": -2.0}}, "shares_within_0.3_eV_of_the_valence_band_top_percent": {"Ir 5d": 59, "O 2p": 37, "Te 5p": 1, "Sr 4d": 1, "the rest": 2}, "shares_within_0.3_eV_of_the_conduction_band_bottom_percent": {"Ir 5d": 61, "O 2p": 34, "Te 5p": 1, "Sr 4d": 1, "Te 5s": 1, "the rest": 2}, "shares_of_the_highest_filled_state_percent": {"Ir 5d": 55, "O 2p": 42, "Te 5p": 1, "Sr 4d": 1, "the rest": 1}, "shares_of_the_lowest_empty_state_percent": {"Ir 5d": 64, "O 2p": 30, "Te 5p": 3, "Sr 4d": 1, "the rest": 1}}, "structure": {"cell": {"a": 5.256, "c": 5.368}, "sites": [["Sr", "1a", 0, 0, 0], ["Ir", "1d", "1/3", "2/3", 0.5], ["Te", "1f", "2/3", "1/3", 0.5], ["O", "6l", 0.3753, 0.0071, 0.7008]], "relaxed_in": "r²SCAN", "starting_structure": "a calculated one, made by putting other elements into a structure from the Materials Project or the Crystallography Open Database and relaxing it with the learned potential PET-OMat"}, "ground_state": {"method": "r²SCAN", "program": "our DFT code", "energy_above_hull_meV_per_atom": 28, "magnetic_order": "antiferromagnetic", "kind_of_order_is_decided_in_this_method": false}, "notes_on_the_results": {"notes": ["The remaining notes are on the crystal's structure and ground state.", "The magnetic order is undecided, since the lowest states are too close to rank with confidence.", "A distortion to a lower symmetry strains the crystal by up to 1.5% and shifts atoms by up to 0.05 Å, which is averaged out in the structure that is given.", "Without a U, the gap in r²SCAN of a compound with moments on an open d shell can be several times too narrow."]}, "run_times": {"this_property": ["Our DFT code, r²SCAN single point with density of states, 2 runs (18 atoms, 147 k-points, 864-point k-mesh for the density of states, spin-polarised): 62 to 87 s each on 16 vCPUs (AMD EPYC).", "Of these, the runs added for the analysis of the shells (methods run: r²SCAN) used 23 vCPU-minutes.", "Of these, the runs added for the analysis of the band edges (methods run: r²SCAN) used 17 vCPU-minutes.", "A calculation may also rest on runs that weren't added for it."]}}